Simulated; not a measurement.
{"formula": "Na4LiVI8", "space_group": "Cmmm", "property": "electric field gradients and quadrupole couplings", "method": {"name": "r²SCAN+U+rVV10 (U = 1 eV on V)", "program": "dft", "known_error": "In our tests on 74 crystals, none a known magnet or with a U, 83 quadrupole couplings lay typically 10% from the measured ones, but small ones can be far off, and in four salts with nearly degenerate d orbitals Fe's Mössbauer splittings were mostly 1.6 to 3 times too large."}, "notes": ["The gradients are for atoms at rest. Vzz is the tensor's principal value of largest size. A coupling is the size of eQVzz/h, for the isotope's tabulated quadrupole moment Q (Stone, IAEA, INDC(NDS)-0833, 2021). A site's number counts its element's sites in the structure's order.", "Spin–orbit coupling is left out, which can move the gradients at and beside I. In our tests it moved some heavy elements' by next to nothing, and Bi's in Bi₂Se₃ by over half.", "The gradients are those of the magnetic state, whose order, uneven filling of the orbitals or slight distortion can give a site a gradient or an asymmetry that the structure's symmetry forbids. Where it makes a site's atoms differ, the largest is given. An NQR line leaves out the hyperfine field of that order, which would split it.", "The remaining notes are on the crystal's structure and ground state.", "In our tests on five chlorides and bromides, the gap in r²SCAN with a U was up to 1.5 eV too narrow.", "With spin–orbit coupling a gap in r²SCAN+U+rVV10 is usually too narrow, so it needn't be nearer the real one than the gap without.", "r²SCAN+U+rVV10 can choose the wrong magnetic order, or give one to a crystal that really has none."], "caution": "Some of these results are doubtful; see the notes after them.", "structure": {"cell": {"a": 8.908, "b": 12.483, "c": 8.754}, "sites": [["Na", "8m", 0.25, 0.25, 0.2443], ["Li", "2a", 0, 0, 0], ["V", "2d", 0, 0, 0.5], ["I", "4i", 0, 0.2394, 0], ["I", "4j", 0, 0.2288, 0.5], ["I", "8o", 0.223, 0, 0.2751]], "relaxed_in": "r²SCAN+U+rVV10 (U = 1 eV on V)", "starting_structure": "a calculated one, made by putting other elements into a structure from the Materials Project or the Crystallography Open Database and relaxing it with the learned potential PET-OMat"}, "values": {"sites": {"Na": {"Vzz_1e21_V_per_m2": 0.166, "asymmetry": 0.8, "isotope": "23Na", "quadrupole_coupling_size_MHz": 0.417, "highest_NQR_line_MHz": 0.23}, "Li": {"Vzz_1e21_V_per_m2": -0.062, "asymmetry": 0.49, "isotope": "7Li", "quadrupole_coupling_size_MHz": 0.06, "highest_NQR_line_MHz": 0.031}, "V": {"Vzz_1e21_V_per_m2": -8.26, "asymmetry": 0.02, "isotope": "51V", "quadrupole_coupling_size_MHz": 10.4, "highest_NQR_line_MHz": 2.23}, "I1": {"Vzz_1e21_V_per_m2": -0.93, "asymmetry": 0.95, "Vzz_axis": "along c", "isotope": "127I", "quadrupole_coupling_size_MHz": 15.5, "highest_NQR_line_MHz": 4.13}, "I2": {"Vzz_1e21_V_per_m2": 22.5, "asymmetry": 0.1, "Vzz_axis": "along b (towards a neighbouring V)", "isotope": "127I", "quadrupole_coupling_size_MHz": 374, "highest_NQR_line_MHz": 112}, "I3": {"Vzz_1e21_V_per_m2": 29.8, "asymmetry": 0.07, "Vzz_axis": "towards a neighbouring V", "isotope": "127I", "quadrupole_coupling_size_MHz": 495, "highest_NQR_line_MHz": 148}}}, "ground_state": {"method": "r²SCAN+U+rVV10", "program": "dft", "energy_above_hull_meV_per_atom": 29, "magnetic_order": "antiferromagnetic"}, "notes_on_the_results": {"notes": ["By Löwdin's projections, I1's p orbital along the axis of Vzz holds 1.90 electrons, and the two across it 1.91 each on average; I2's p orbital along the axis of Vzz holds 1.75 electrons, and the two across it 1.91 each on average; I3's p orbital along the axis of Vzz holds 1.69 electrons, and the two across it 1.90 each on average. These counts move charge from anions to cations, so they compare only between sites with like neighbours, and to about 0.03 electron. In our tests such counts followed large changes of a gradient, but not always those of about 10%.", "Where the asymmetry is near 1, Vzz's sign and axis say little.", "The remaining notes are on the crystal's structure and ground state.", "The spins lie 7.7 Å or more apart and hardly couple, so they would be paramagnetic at all but the lowest temperatures.", "The electrons with a U may settle in several states, and this is the lowest that a search found in this cell.", "The ground state's band edges weren't searched for again with spin–orbit coupling, so its gap with that may be too wide."]}, "run_times": {"this_property": ["r²SCAN+U+rVV10 single point with electric field gradients (28 atoms, 45 k-points, spin-polarised): 68 s on 16 vCPUs (Intel Xeon).", "r²SCAN+U+rVV10 single point (28 atoms, 45 k-points, spin-polarised): 72 s on 16 vCPUs (Intel Xeon).", "Together these used 37 vCPU-minutes."]}}